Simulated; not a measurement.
{"formula": "HfNiPd2", "space_group": "P4/mmm", "property": "plasma frequency and Fermi velocity", "method": {"name": "r²SCAN", "program": "The DFT code and BoltzTraP2 26.3.1", "known_error": "In our tests on 28 metals, its plasma frequencies missed the measured ones by 13% in the median and were mostly too high, most of all in the magnets Fe and FeSn, at 1.7 and 2.6 times the measured."}, "notes": ["BoltzTraP2 interpolated the bands from 320 irreducible k-points. The sums over the Fermi surface are at 300 K, without spin–orbit coupling. The plasma frequency is Drude's, unscreened. All electrons are taken to have one mean free path λ, which isn't calculated. Correlations that make electrons heavier are left out."], "values": {"plasma_frequency_eV": 2.56, "rms_fermi_velocity_1e5_m_per_s": 5.33, "resistivity_times_mean_free_path_1e-16_ohm_m2": 50.0, "lowest_plasma_frequency_eV": 2.5, "highest_plasma_frequency_eV": 2.69, "resistivity_times_mean_free_path_along_best_axis_1e-16_ohm_m2": 43.5, "resistivity_times_mean_free_path_along_worst_axis_1e-16_ohm_m2": 54.0}, "structure": {"cell": {"a": 3.891, "c": 3.907}, "sites": [["Hf", "1a", 0, 0, 0], ["Ni", "1c", 0.5, 0.5, 0], ["Pd", "2e", 0, 0.5, 0.5]], "relaxed_in": "r²SCAN", "starting_structure": "a calculated one from the Alexandria database"}, "ground_state": {"method": "r²SCAN", "program": "dft", "energy_above_hull_meV_per_atom": 62, "magnetic_order": "none"}, "notes_on_the_results": {"notes": ["The plasma frequency is 2.50 eV in the ab plane and 2.69 along c, with a root mean square of 2.56. On their own k-mesh, these sums have 0.13 states per eV and atom at the Fermi level.", "The resistivity times λ is 54.0 × 10⁻¹⁶ Ω m² in the ab plane and 43.5 along c, with a harmonic mean of 50.0."]}, "run_times": {"this_property": ["r²SCAN single point with band energies, 3 runs (4 atoms, 686 k-points): from 7 s (bands at 128 k-points) to 12 s (bands at 320 k-points) on 4 vCPUs (AMD EPYC), summing to 31 s.", "BoltzTraP2, band interpolation and Boltzmann transport, 2 runs (4 atoms, 3 bands): 14 s (128 irreducible k-points) and 16 s (320 irreducible k-points) on 4 vCPUs (Intel Xeon).", "Together these used 4.1 vCPU-minutes."]}}